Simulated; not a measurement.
{"material": "amorphous Zn₄₄In₃₅Si₂₁ oxide", "family": "amorphous oxide semiconductors", "design": {"base": "Zn", "second": "Si", "second_percent": 21, "third": "In", "third_percent": 35, "fourth": null, "fourth_percent": 0}, "nominal_atomic_percent": {"In": 14.68, "O": 58.07, "Si": 8.81, "Zn": 18.45}, "method": "The learned potential PET-MAD-S 1.6 cooled 6 melts of about 99 atoms (starting temperature 3000 to 4100 K) at 66 to 89 K/ps, with its pressure corrected to DFT's, to 45% of their starting temperature, and then to 300 K in a few ps. r²SCAN+rVV10 then relaxed each glass's atoms and volume at 0 K. Springs kept the hot anions from pairing. So fast a quench leaves more disorder than a real glass has, and the composition may really crystallise or unmix. VASP then calculated the cells in r²SCAN+rVV10 at one k-point, without spin. A cell counts as relaxed if no force is over 0.15 eV/Å. A learned potential proposes how the ions follow a strain or a field, and directions in which it slides are pinned. That can leave one cell's modulus a fifth too high. The moduli are Voigt's averages, an upper bound. Neighbours are counted within 1.32 times the cation's usual distance to its three nearest anions, and their means are over the cations. The mean bond length averages each kind of bond's median. The formation energy is from the elements' crystals and molecules, whose runs had their own cutoff and k-meshes, with no correction. The electrons' responses are plain r²SCAN's. ε∞ is from our DFT code, by perturbation theory on a 3×3×3 mesh, with the cells as VASP had relaxed them. The ions' part of κ is VASP's, with Born charges from a finite field at one k-point. The spectrum is VASP's, of independent electrons on a 3×3×3 mesh, with the empty bands raised by HSE06's shift. Tauc's line is fitted where α is 30,000 to 200,000 per cm, and no gap is given where it ends well below the cells' lowest transitions. The index is at 633 nm, from our DFT code's ε∞, with that spectrum's dispersion.", "check_against_measurements": {"summary": "Against measurements on dense films and bulk glasses of oxides and oxynitrides, this method's mean error, and its root-mean-square error in a change, were: density 1% low and 5% (45 cases); Young's modulus 18% low and 21% (29 cases); index 1% high and 3% (34 cases); dielectric constant κ 3% low and 37% (76 cases); Tauc gap 13% low and 23% (31 cases, and 1 with no value). Over amorphous materials of all sorts, they were 1% high and 2% for 50 bond lengths, and 1% high and 13% for 53 coordination numbers. No formation energy or thermal conductivity was compared. Those cases had ε∞ from VASP's finite field at one k-point, so the index and κ with our DFT code's ε∞ haven't been compared with measurements.", "properties": {"density": {"bar": "met", "least_change_taken_as_resolved": "12%"}, "Young's modulus": {"bar": "missed, with an error in a change of 21% (23% among films), against a bar of 11% and 64% for predicting no change", "least_change_taken_as_resolved": "26%"}, "refractive index": {"bar": "missed, with an error in a change of 4.1% among films, against a bar of 3.5% and 19% for predicting no change", "least_change_taken_as_resolved": "7%"}, "dielectric constant κ": {"bar": "missed, with an error in a change of 37% (45% among films), against a bar of 15% and 90% for predicting no change", "least_change_taken_as_resolved": "57%"}, "mean bond length": {"bar": "missed, with an error in a change of 2.7% among films, against a bar of 2% and 22% for predicting no change", "least_change_taken_as_resolved": "4%"}, "mean coordination number": {"bar": "missed, with an error in a change of 13% (15% among films), against a bar of 10% and 69% for predicting no change", "least_change_taken_as_resolved": "17%"}}}, "density_g_per_cm3": {"mean": 5.389, "standard_error": 0.051, "cells": 6}, "youngs_modulus_gpa": {"mean": 88.036, "standard_error": 3.538, "cells": 6}, "refractive_index": {"mean": 1.966, "standard_error": 0.007, "cells": 4}, "static_dielectric_constant": {"mean": 11.922, "standard_error": 0.216, "cells": 4}, "mean_coordination": {"mean": 4.712, "standard_error": 0.024, "cells": 6}, "mean_bond_length_angstrom": {"mean": 1.996, "standard_error": 0.005, "cells": 6}, "formation_energy_ev_per_atom": {"mean": -2.006, "standard_error": 0.009, "cells": 6}, "reuss_lower_bound_on_youngs_modulus_gpa": 74.263, "neighbours": {"In": {"O": {"number": 5.466, "median_distance_angstrom": 2.151}}, "O": {"In": {"number": 1.39, "median_distance_angstrom": 2.151}, "Si": {"number": 0.601, "median_distance_angstrom": 1.635}, "Zn": {"number": 1.413, "median_distance_angstrom": 1.997}}, "Si": {"O": {"number": 4.0, "median_distance_angstrom": 1.635}}, "Zn": {"O": {"number": 4.445, "median_distance_angstrom": 1.997}}}, "notes_on_the_results": {"remarks": ["HSE06's highest filled and lowest empty levels at Γ, which may be a defect's, lie 2.87, 2.94, 2.89, 2.84 eV apart in the cells. It puts the six levels on each side of the gap 1.23 eV further apart, on average, than r²SCAN does.", "No Tauc gap is given, since the fitted line ends below the cells' lowest transitions.", "The cells' own indices are 1.950, 1.962, 1.979, 1.974, and those cells' mean density is 5.422 g/cm³."]}, "run_times": ["r²SCAN response to a field in our DFT code, 4 runs (98 to 102 atoms): 25 to 27 s each on one H100."]}